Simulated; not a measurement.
{"property": "XPS core-level shifts at a defect", "host": "zinc-blende GaAs", "formula": "GaAs", "space_group": "F-43m", "defect": "Re on a site of Ga", "symbol": "Re_Ga(0)", "charge": 0, "series": ["Core-level shifts of the host's atoms around a guest on a site of Ga in zinc-blende GaAs"], "method": "Every value is calculated by DFT, and not measured, in the plane-wave PAW program VASP 6.6.1. The cell has 216 sites, on a lattice from r²SCAN in our DFT code, with one mean-value k-point, a cutoff of 410 eV, a finer grid for the density than usual and the PAW files As_GW, Ga_GW and Re_pv. The Ga that gets a hole has Ga_d_GW instead, whose d shell is in the valence, both with the hole and without, but not in the relaxation or the table of atoms. The start is the lowest state of this charge in an earlier search of many sites, shapes and spins, in r²SCAN and HSE06. Its relaxation is in the meta-GGA r²SCAN, as a closed shell. That state's bonds, charges and core levels are used to choose at most three atoms, within 5.5 Å of the defect. On that structure, r²SCAN, the screened hybrid HSE06 and the GGA PBEsol give each one's binding energy as the difference of two total energies (ΔSCF), without and with a whole core hole. Its electron leaves the cell, the valence electrons relax, and the atoms and the other core electrons are held. The hole has no spin, and there is no spin–orbit coupling. Such an energy holds a constant of the PAW file, so only its shift is given, from a reference in the same supercell. Our own code aligns each cell with the perfect one by its far atoms' core levels, and takes out the potential of a charged defect's images, as Kumagai and Oba's point charges (Phys. Rev. B 89, 195205) in the crystal's calculated static permittivity. Bader charges are from critic2, with the smooth valence density summed in the whole density's basins, so they can differ from all-electron ones. The warm-ups start from neutral atoms' density, which in a charged cell draws a harmless warning from VASP's mixer (BRMIX).", "definitions": "A positive shift is to a higher binding energy. It's that between two peaks of one sample, with one Fermi level, in the limit of few defects. A defect that moves the Fermi level also moves all the peaks together, which isn't counted. A charged defect's own potential is counted, with no screening by free carriers or by a nearby defect of the other sign. The initial-state part is from the Kohn–Sham core level in the ground state, and the screening part is the rest, which is negative where the electrons screen the hole better than at the reference. The final state is the one that an SCF with a closed shell reached, and there are no satellites, widths or intensities. Few atoms lie beside a dilute defect, so a shift doesn't show that its peak could be seen. A small v is a vacancy.", "lab_check": "This method missed its lab check, whose mark was a mean miss of 25%. On 36 shifts of a host's atom with one or two known bonds changed, r²SCAN's mean miss was 0.63 eV, or 56% of the measured shifts' mean size (59% in HSE06 and 52% in PBEsol). Of the 34 that were measured at 0.3 eV or more, it gave 33 the right sign and 1 almost no shift, but it gave the smaller shift of Si–H in silicon the wrong sign. All are lines of O, C, Si, Ge or As, so no metal's line was checked, and none was measured at a lone defect in a bulk crystal. They are of the same bond at a surface, at an interface or in a film, where its strain, screening and charge differ. Our shift was too large in 13 of the 14 where our defect was charged (mostly O–H), and too small in 15 of the 22 where it was neutral. On 6 shifts between two forms of a guest, mostly in heavily doped or implanted samples, r²SCAN's mean miss was 2.55 eV (89%), with every sign right. Most of that miss is from two shifts in SiO₂ between forms of opposite charge, which it made about 2.5 times too large.", "known_error": "In our tests in r²SCAN, a cell about twice as large moved 35 shifts at 16 charged defects by a mean 0.02 eV (1.5% of their mean size) and at most 0.08, and 12 shifts at 6 neutral ones by a mean 0.04 eV (6%) and at most 0.15, at a deep defect in silicon. A cutoff of 600 eV with harder PAW files for the light elements moved 20 shifts by a mean 0.01 eV (0.7%). Like atoms' core levels in the perfect cells differ by up to 0.04 eV, and mostly by under 0.01, so a shift of under 0.1 eV means little. Searching 47 defects again, with three times the random moves, found a state that was over 0.1 eV lower at 5 of their 154 stable charges (3%), all in oxides.", "notes": ["Re's own line isn't given, as this defect is the reference for Re's other forms in this crystal.", "With one k-point, atoms that should be alike beside a deep defect in silicon can differ in their places and shifts, and the most shifted of them is the one given. This host's narrow gap probably gives it the same error.", "This PAW file for As freezes the shallow 3d shell that holds the hole, which can put its shifts off, above all beside O or F. "], "lines": [{"line": "As 3d", "atom": "As5", "which": "the As whose bonds the defect changes most, or one of several such, which is on or near a site of its own, 2.4 Å from the nearest part of the defect", "neighbours_in_r²SCAN": "1 Re at 2.40 Å and 3 Ga at 2.48 Å", "Bader_charge_in_r²SCAN_e": -0.55, "against": "the line of As in the perfect crystal", "shift_eV": {"r²SCAN": -0.08, "HSE06": -0.09, "PBEsol": -0.09}, "agreement_between_methods": "The three methods agree that it's within 0.1 eV of zero. They span 0.01 eV.", "parts_in_r²SCAN_eV": {"initial_state": -0.03, "screening": -0.05}, "alignment_and_images_included_in_r²SCAN_eV": -0.01, "reference_sites_in_r²SCAN": [{"neighbours": "4 Ga at 2.45 Å", "Bader_charge_e": -0.67}]}, {"line": "Ga 2p", "atom": "Ga9", "which": "of the Ga at and around the defect, the one with the largest initial-state shift, which is on or near a site of its own, 4.0 Å from the nearest part of the defect", "neighbours_in_r²SCAN": "4 As at 2.45 to 2.48 Å", "Bader_charge_in_r²SCAN_e": 0.64, "against": "the line of Ga in the perfect crystal", "shift_eV": {"r²SCAN": -0.12, "HSE06": -0.11, "PBEsol": -0.13}, "agreement_between_methods": "The three methods agree on the sign. They span 0.02 eV, or 17% of their mean size.", "parts_in_r²SCAN_eV": {"initial_state": -0.05, "screening": -0.07}, "alignment_and_images_included_in_r²SCAN_eV": -0.01, "reference_sites_in_r²SCAN": [{"neighbours": "4 As at 2.45 Å", "Bader_charge_e": 0.67}]}], "structure_in_r²SCAN": {"shape": "One Re lies on a 4-fold site of Ga, with 4 As at 2.39 to 2.40 Å.", "largest_force_eV_per_Å": 0.02, "triplet_above_the_closed_shell_at_this_structure_and_k_point_eV": 0.72, "nearest_and_most_shifted_atoms": {"columns": "atom, x, y and z (Å from the defect's middle), Bader charge (e), and initial-state shift (eV; As 3d and Ga 2p) from its own site in the perfect crystal, or for one of the defect's own atoms from its reference. The initial-state shifts of Ga are rough here, with the d shell frozen, which has moved them by up to 0.6 eV, or more than their size", "rows": ["Re1 0.000 0.000 0.000 +0.33 –", "As2 1.380 -1.379 -1.385 -0.55 -0.01", "As3 -1.385 -1.379 1.380 -0.55 -0.01", "As4 1.380 1.386 1.380 -0.55 -0.01", "As5 -1.383 1.383 -1.382 -0.55 -0.03", "Ga6 0.004 -2.831 2.832 +0.65 -0.05", "Ga7 2.832 -0.003 2.831 +0.65 -0.05", "Ga8 2.832 -2.831 0.004 +0.65 -0.05", "Ga9 -0.011 -2.829 -2.836 +0.64 -0.05", "Ga10 -2.836 -2.829 -0.011 +0.64 -0.05", "Ga11 2.830 0.012 -2.836 +0.64 -0.05", "Ga12 2.830 2.836 -0.011 +0.64 -0.05", "Ga13 -2.836 0.012 2.830 +0.64 -0.05", "Ga14 -0.011 2.837 2.830 +0.64 -0.05", "Ga15 -2.836 -0.003 -2.836 +0.65 -0.05", "Ga16 0.004 2.836 -2.836 +0.65 -0.05"]}, "primitive_cell_Å": ["2.8340 -2.8341 0.0000", "-2.8340 0.0000 -2.8340", "2.8340 2.8341 0.0000"], "supercell_matrix": [[3, 6, 3], [3, 0, 3], [3, 0, -3]], "nearest_image_Å": 17}, "run_times": ["r²SCAN relaxation in VASP, with core levels and a triplet's single point (216 atoms): 2,152 s on 16 vCPUs (AMD EPYC).", "r²SCAN relaxation of the perfect cell in VASP, with core levels (216 atoms): 655 s on 16 vCPUs (AMD EPYC).", "r²SCAN single point in VASP, and its Bader charges in critic2, 2 runs (216 atoms): 976 to 1,073 s each on 16 vCPUs (AMD EPYC, Intel Xeon).", "r²SCAN single points without a core hole and with each, in VASP, from a semilocal warm-up, 4 runs (216 atoms): 730 to 1,484 s each on 16 vCPUs (AMD EPYC, Intel Xeon).", "HSE06 single point without a core hole, in VASP, from a semilocal warm-up, 4 runs (216 atoms): 1,531 to 2,731 s each on 16 vCPUs (AMD EPYC).", "HSE06 single point with a core hole, in VASP, from a semilocal warm-up, 4 runs (216 atoms): 1,613 to 3,431 s each on 16 vCPUs (AMD EPYC, Intel Xeon).", "PBEsol single points without a core hole and with each, in VASP, from a semilocal warm-up, 4 runs (216 atoms): 564 to 741 s each on 16 vCPUs (AMD EPYC).", "PBEsol single point without a core hole, in VASP, from a semilocal warm-up (216 atoms): 140 s on 16 vCPUs (Intel Xeon)."]}